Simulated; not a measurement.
{"formula": "Ag3AuSeS", "space_group": "I2_13", "property": "point defect", "of": {"defect": "Se vacancy"}, "method": {"name": "DD-RSH-CAM supercell at one k-point, with the atoms held where r²SCAN left them after a search in PBEsol, and corrected for its size", "program": "VASP 6.6.1, with our DFT code for the band gap and the permittivities, and pydefect 0.10.1 for the correction", "known_error": "Seven anion vacancies' levels were 0.2 eV from measured ones on average."}, "notes": ["Charges from +2 to −2 were calculated, in a supercell of 48 atoms whose images lie 9.9 Å apart. There, at one mean-value k-point, away from Γ, VASP relaxed 14 defect structures with PBEsol, and then, with r²SCAN, the best at each charge that the defect held. A relaxation stops, often at its first step in the second functional, once it is predicted to gain under 4 meV more in the first or 8 meV in the second, and that gain is counted. One that runs out of steps may have up to 50 meV left. The size correction (after Kumagai and Oba) uses a static permittivity of 21, from our DFT code's perturbation theory with r²SCAN. That functional gives this crystal a direct gap of only 0.49 eV, so the permittivity is a rough one, from a coarse k-mesh that avoids the points of high symmetry.", "Only the nearest neighbours are listed, so longer bonds may be left out.", "The remaining notes are on the crystal's structure and ground state.", "r²SCAN puts Cu's and Ag's filled d levels too high, so such a compound's gap is typically 0.6 to 1.1 eV too narrow, and can close."], "caution": "Some of these results are doubtful; see the notes after them.", "values": {"host_band_gap_eV": 1.04, "stable_charges": [0], "transition_levels": []}, "structure": {"cell": {"a": 9.905}, "sites": [["Ag", "12b", 0.3694, 0, 0.25], ["Ag", "12b", 0.8633, 0, 0.25], ["Au", "8a", 0.1245, 0.1245, 0.1245], ["Se", "8a", 0.4808, 0.4808, 0.4808], ["S", "8a", 0.2622, 0.2622, 0.2622]], "relaxed_in": "r²SCAN", "starting_structure": "a calculated one from the Materials Project"}, "ground_state": {"method": "r²SCAN", "program": "our DFT code", "energy_above_hull_meV_per_atom": 5, "magnetic_order": "none"}, "notes_on_the_results": {"notes": ["Those differ slightly, which adds to the error of any difference between the runs, and can by itself fail a check.", "VASP then ran DD-RSH-CAM on two of the defect's structures and on the perfect cell, with the atoms held. Those are the states that were stable in r²SCAN or might become so, and the hybrid hasn't tested any other charge. The valence-band top is the perfect cell's highest level, moved by r²SCAN's step from its k-point to the true top, and the gap of 1.0 eV is DD-RSH-CAM's by our DFT code. These values leave out spin–orbit coupling, which widens the ground state's gap by 0.02 eV. DD-RSH-CAM's share of exact exchange falls from 100% at short range to 8% at long range, which is the inverse of the crystal's electronic permittivity, and is half way between at 0.4 Å. Where a band edge is made of d levels whose shell isn't full, DD-RSH-CAM's gap can be far too wide: by 1 to 3 eV in the monoxides from MnO to NiO (Liu et al., 2020, J. Phys.: Condens. Matter 32, 015502). In our tests it is 0.7 eV too wide in TiO₂, whose shell is empty, and in LiCoO₂, whose cobalt has no moment, it is 6.5 eV where HSE06 gives 4.2.", "The defect is neutral at every Fermi level, with no level found in the gap. No positive state was found to be stable in the gap. No negative state was found to be stable in the gap (though the crossing (0/−1) lies only 0.40 eV inside the conduction band).", "Counting from the valence-band top, the study from r²SCAN's energies, in HSE06's gap of 1.0 eV, has no level in the gap.", "At a charge of 0, one Au atom nearby moves 1.6 Å towards the site, and then has 9 Ag at 2.84 to 3.03 Å."]}, "run_times": {"this_property": ["Our DFT code, r²SCAN DFPT permittivity and Born charges with their ground state (24 atoms, 5×5×5 k-mesh, further k-points of its own for the field's response): 10 min on 16 vCPUs (Intel Xeon).", "Our DFT code, RPA@r²SCAN dielectric matrix at one q-point with its ground state (24 atoms, 1 k-point, 2,027 empty bands, 150 eV screening cutoff): 39 s on 16 vCPUs (AMD EPYC).", "Our DFT code, DD-RSH-CAM single point (24 atoms, 32 k-points): 5.3 min on 16 vCPUs (Intel Xeon).", "Our DFT code, DD-RSH-CAM's screened stand-in single point with band energies (24 atoms, 32 k-points, bands at 1 k-point): 3.5 min on 32 vCPUs (Intel Xeon).", "Our DFT code, HSE06 single point with band energies (24 atoms, 32 k-points, bands at 1 k-point): 2.5 min on 32 vCPUs (Intel Xeon).", "Our DFT code, r²SCAN single point with band energies (24 atoms, 32 k-points, bands at 4 k-points): 40 s on 4 vCPUs (Intel Xeon).", "Our DFT code, r²SCAN DFPT permittivity and Born charges with their ground state (24 atoms, 3×3×3 k-mesh): 20 min on 16 vCPUs (Intel Xeon).", "Our DFT code, r²SCAN DFPT Γ-point phonons with their ground state (24 atoms, 3×3×3 k-mesh): 68 min on 16 vCPUs (AMD EPYC).", "pydefect, finite-size charge corrections, 15 runs: 2 s each on 4 vCPUs, summing to 30 s.", "Its runs, timed or not, include those on the perfect crystal, and the semilocal search for the defect's structures."]}}